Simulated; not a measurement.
{"formula": "AuSbO3", "space_group": "C2/m", "property": "point defect", "of": {"defect": "Au on Sb's site"}, "method": {"name": "r²SCAN supercell at one k-point, searched from several starting structures in PBEsol, relaxed in VASP, given its energies by single points in our DFT code, corrected for its size, and set against HSE06's band edges", "program": "VASP 6.6.1 for the supercells' structures, with our DFT code for their energies, our DFT code for the band edges and the permittivity, and pydefect 0.10.1 for the correction", "known_error": "This sort of defect wasn't checked systematically, but donors' levels deeper than 0.1 eV were 0.4 eV from measured ones on average, and anion vacancies' 0.6 eV; formation energies were 0.5 eV off for Schottky and Frenkel pairs, nearly all in halides, and a like calculation of neutral oxygen vacancies was 0.8 eV off; those tests had no host whose gap r²SCAN closes. All those tests but the oxygen vacancies' had VASP's energies for the supercells, and not our DFT code's. The cells weren't relaxed again in our DFT code, which would usually change the energies only slightly."}, "notes": ["Charges from +2 to −2 were calculated, in a supercell of 60 atoms whose images lie 9.5 Å apart. There, at one mean-value k-point, away from Γ, VASP relaxed 17 defect structures with PBEsol, and then, with r²SCAN, the best at each charge that the defect held. A relaxation stops, often at its first step in the second functional, once it is predicted to gain under 4 meV more in the first or 8 meV in the second, and that gain is counted. One that runs out of steps may have up to 50 meV left. The size correction (after Kumagai and Oba) uses a static permittivity of 5.7 to 7.8 by axis, from our DFT code's perturbation theory with r²SCAN. That functional gives this crystal next to no gap, so the permittivity is a rough one, from a coarse k-mesh that avoids the points of high symmetry, and with the response to a field in HSE06.", "Where Au has a partly filled d or f shell, its levels are less sure, since r²SCAN misplaces such a shell."], "caution": "Some of these results are doubtful; see the notes after them.", "values": {"host_band_gap_eV": 0.52, "stable_charges": [0, -1], "transition_levels": [{"charges": "0/-1", "above_valence_band_eV": 0.42, "below_conduction_band_eV": 0.1, "kind": "probably a shallow acceptor"}], "formation_energy_with_fermi_level_at_valence_band_top_eV": {"0": 1.35, "-1": 1.77}, "formation_energy_with_fermi_level_in_mid_gap_eV": 1.35, "growth_for_these_energies": {"chemical_potentials_from_elements_at_0_K_eV": {"Au": 0.0, "Sb": -4.35}, "in_equilibrium_with": ["the phases into which the crystal would decompose, in its place", "elemental Au", "solid Au₂O₃ from the Materials Project", "solid Sb₂O₅"]}, "unpaired_electrons": {"0": 2, "-1": 1}}, "structure": {"cell": {"a": 5.394, "b": 9.218, "c": 6.471, "beta": 105.76}, "sites": [["Au", "4g", 0, 0.1813, 0], ["Sb", "4h", 0, 0.34, 0.5], ["O", "4i", 0.4458, 0, 0.6832], ["O", "8j", 0.1294, 0.1893, 0.329]], "relaxed_in": "r²SCAN", "starting_structure": "a calculated one from the Open Quantum Materials Database"}, "ground_state": {"method": "r²SCAN", "program": "our DFT code", "energy_above_hull_meV_per_atom": 40, "magnetic_order": "none"}, "notes_on_the_results": {"notes": ["The perfect crystal gains by a distortion that a defect or a carrier set off in another calculation, so it is probably unstable at 0 K, and these numbers are for the undistorted form.", "Aligned by the mean electrostatic potential, HSE06's valence-band top lies 0.40 eV below r²SCAN's, and its conduction-band bottom 0.11 eV above r²SCAN's, whose gap is 0.01 eV with the supercell's settings. Since its bands meet or nearly do, r²SCAN's edges needn't be the same states as HSE06's, so whatever rests on them is rough. Spin–orbit coupling is left out, and may narrow that gap by up to a few tenths of an eV. Unless it is said below, a deep level stays put while those edges move, so its depth changes by that edge's shift.", "The formation energies and levels are from single points in our DFT code with r²SCAN, at the same k-point, on the structures that VASP relaxed: the perfect cell's and the defect's at charges of 0, −1 and −2. The elements' energies are our DFT code's too, as the chemical potentials are. The structures, the spins and the orbitals that decide which states count are VASP's. So are r²SCAN's own gap and band edges above.", "At a charge of 0 and −1 the hole has a wide orbital made of the band's own states, so that hole's energy is counted from the valence-band top, and moves with it from r²SCAN to HSE06.", "At a charge of 0, with two unpaired electrons and 39% of the atoms' spin on one Au and two O, it has 6 O at 2.00 to 2.26 Å, where Sb had 6 O at 1.96 to 2.02 Å. At a charge of −1, with one unpaired electron, it has 6 O at 2.00 to 2.42 Å, where Sb had 6 O at 1.96 to 2.02 Å.", "By these energies the crystal can't form from O₂ at 1000 K and 1 bar (−1.10 eV for O), so, of the growths that its competing phases allow, the one that needs the least of that gas is taken, whether or not it is the best. These energies put the crystal 40 meV per atom above its competing phases of other formulas, so it is taken as level with them, which narrows the chemical potentials' range or fixes them.", "With the Fermi level at the valence-band top, the formation energy is 2.38 eV at a charge of −2. By these runs that charge is never stable, and in a larger cell the defect may not keep it.", "The level (0/−1) is probably shallow, since nearly all of its depth is the correction for the cell's size. The level (0/−1) lies so near the conduction-band bottom that the charge −1 may not be stable. Each charge's spin was chosen at a k-point that splits degenerate levels, and in PBEsol unless another came close there, so a higher one may be the true one. An electron that might trap itself beside it wasn't sought. Only the nearest neighbours are listed, so longer bonds may be left out.", "The remaining notes are on the crystal's structure and ground state.", "The ground state's bands, in r²SCAN, touch or overlap only slightly, and that functional can close a real gap."]}, "run_times": {"this_property": ["Our DFT code, r²SCAN single point, 6 runs: from 5 s (10 atoms, 63 k-points) to 81 s (60 atoms, 1 k-point, spin-polarised, charged cell) on 4 vCPUs, summing to 4.0 min.", "Our DFT code, r²SCAN single point with band energies, 5 runs (10 atoms): from 8 s (180 k-points, bands at 27 k-points) to 2.7 min (180 k-points, bands at 1,373 k-points) on 4 vCPUs, summing to 3.4 min.", "Our DFT code, HSE06 single point with band energies, 2 runs (10 atoms, 100 k-points): 52 s (bands at 4 k-points) and 2.2 min (bands at 5 k-points) on 16 vCPUs.", "Our DFT code, r²SCAN DFPT permittivity and Born charges with their ground state (10 atoms, 48 k-points): 2.4 min on 4 vCPUs (AMD EPYC 9R45).", "Our DFT code, HSE06 DFPT permittivity and Born charges with their ground state (10 atoms, 48 k-points): 12 min on 16 vCPUs (AMD EPYC).", "Our DFT code, r²SCAN DFPT Γ-point phonons with their ground state (10 atoms, 48 k-points): 20 s on 16 vCPUs (AMD EPYC).", "pydefect, finite-size charge corrections, 15 runs: 2 to 3 s each on 4 vCPUs, summing to 35 s.", "Its runs, timed or not, include those on the perfect crystal, and any on an element, but not those behind its hull of competing phases."]}}